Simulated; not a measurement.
{"series": "Loss of Ph from MPh3 as a radical, in the gas", "what_changes": "the central atom, M", "about": "These values are gathered from the members' own records, and the series may have further members that aren't given here. A pair of members is compared in the methods that have both. The methods disagree on it if two put it in opposite orders, each by more than any stated margin, and it's otherwise too close to tell if one is within that margin. Signs are counted likewise. A percentage is null where the mean size is within the margin. Agreement between methods doesn't show that they're right.", "quantities": [{"quantity": "the reaction's enthalpy at 298 K, in kJ/mol", "methods_and_checks": [{"for": ["ScPh3", "YPh3", "LaPh3"], "about": "Single points, in Gaussian bases, on PBE0-D3(BJ) structures, with shared vibrational and spin–orbit terms. CCSD(T) is in a triple-zeta basis, with MP2's correction to quadruple zeta. A member may never have been made. The check that follows covers only the members that are marked as within it. On 30 measured transition metals' bond enthalpies (nearly all to F, Cl or methyl, and none of them to Zr or Hf), ωB97M-V is off by a mean of 18 kJ/mol (4.8%), and passes the marks that were set beforehand."}, {"for": ["BPh3", "GaPh3", "InPh3", "PPh3", "AsPh3", "SbPh3", "BiPh3"], "about": "Single points, in Gaussian bases, on PBE0-D3(BJ) structures, with shared vibrational and spin–orbit terms. CCSD(T) is in a triple-zeta basis, with MP2's correction to quadruple zeta. A member may never have been made. The check that follows covers only the members that are marked as within it. On 36 measured main-group bond enthalpies (nearly all to H, halogens or alkyls, and none of them to Ga or In), ωB97M-V is off by a mean of 10 kJ/mol (3.1%), and passes the marks that were set beforehand."}], "members": [{"member": "ScPh3", "ωB97M-V": 349.4, "PBE0-D3(BJ)": 332.6, "r²SCAN-D4": 325.8, "ωB97M(2)": 352.4, "CCSD(T)": 364.5}, {"member": "YPh3", "ωB97M-V": 343.9, "PBE0-D3(BJ)": 321.2, "r²SCAN-D4": 309.7, "ωB97M(2)": 335.9, "CCSD(T)": 340.3}, {"member": "LaPh3", "ωB97M-V": 334.4, "PBE0-D3(BJ)": 311.7, "r²SCAN-D4": 298.7, "ωB97M(2)": 324.4, "CCSD(T)": 323.8}, {"member": "BPh3", "ωB97M-V": 498.8, "PBE0-D3(BJ)": 474.3, "r²SCAN-D4": 450.0, "ωB97M(2)": 500.0, "CCSD(T)": 490.4}, {"member": "GaPh3", "ωB97M-V": 373.1, "PBE0-D3(BJ)": 358.1, "r²SCAN-D4": 341.1, "ωB97M(2)": 379.3, "CCSD(T)": 377.2}, {"member": "InPh3", "ωB97M-V": 319.5, "PBE0-D3(BJ)": 302.0, "r²SCAN-D4": 280.9, "ωB97M(2)": 322.7, "CCSD(T)": 318.4}, {"member": "PPh3", "ωB97M-V": 344.6, "PBE0-D3(BJ)": 329.0, "r²SCAN-D4": 305.0, "ωB97M(2)": 350.0, "CCSD(T)": 339.5}, {"member": "AsPh3", "ωB97M-V": 308.7, "PBE0-D3(BJ)": 299.4, "r²SCAN-D4": 277.6, "ωB97M(2)": 320.1, "CCSD(T)": 311.1}, {"member": "SbPh3", "ωB97M-V": 289.8, "PBE0-D3(BJ)": 280.9, "r²SCAN-D4": 259.9, "ωB97M(2)": 300.1, "CCSD(T)": 292.4}, {"member": "BiPh3", "ωB97M-V": 256.4, "PBE0-D3(BJ)": 249.9, "r²SCAN-D4": 230.3, "ωB97M(2)": 267.0, "CCSD(T)": 261.4}], "agreement": {"margin": 4.0, "all methods": {"on_each_member's_sign": {"agree": 10, "disagree": 0}, "on_each_pair's_order": {"agree": 41, "disagree": 1, "too_close_to_tell": 3}}, "PBE0-D3(BJ) against ωB97M-V": {"on_each_member's_sign": {"agree": 10, "disagree": 0}, "on_each_pair's_order": {"agree": 42, "disagree": 0, "too_close_to_tell": 3}, "mean_difference": -15.9, "mean_absolute_difference_as_percent_of_the_mean_size": 4.7, "mean_absolute_difference_in_changes_between_members_as_percent_of_their_mean_size": 10.9}, "r²SCAN-D4 against ωB97M-V": {"on_each_member's_sign": {"agree": 10, "disagree": 0}, "on_each_pair's_order": {"agree": 43, "disagree": 0, "too_close_to_tell": 2}, "mean_difference": -34.0, "mean_absolute_difference_as_percent_of_the_mean_size": 9.9, "mean_absolute_difference_in_changes_between_members_as_percent_of_their_mean_size": 12.5}, "ωB97M(2) against ωB97M-V": {"on_each_member's_sign": {"agree": 10, "disagree": 0}, "on_each_pair's_order": {"agree": 41, "disagree": 0, "too_close_to_tell": 4}, "mean_difference": 3.33, "mean_absolute_difference_as_percent_of_the_mean_size": 2.0, "mean_absolute_difference_in_changes_between_members_as_percent_of_their_mean_size": 12.5}, "CCSD(T) against ωB97M-V": {"on_each_member's_sign": {"agree": 10, "disagree": 0}, "on_each_pair's_order": {"agree": 44, "disagree": 0, "too_close_to_tell": 1}, "mean_difference": 0.04, "mean_absolute_difference_as_percent_of_the_mean_size": 1.7, "mean_absolute_difference_in_changes_between_members_as_percent_of_their_mean_size": 12.9}}}, {"quantity": "the length of the bond that breaks, in Å", "methods_and_checks": ["Relaxed in PBE0-D3(BJ), in the DFT code. On 33 measured gas-phase bond lengths, PBE0-D3(BJ) is off by a mean of 0.009 Å (0.5%), and passes the marks that were set beforehand."], "members": [{"member": "ScPh3", "PBE0-D3(BJ)": 2.191}, {"member": "YPh3", "PBE0-D3(BJ)": 2.31}, {"member": "LaPh3", "PBE0-D3(BJ)": 2.446}, {"member": "BPh3", "PBE0-D3(BJ)": 1.558}, {"member": "GaPh3", "PBE0-D3(BJ)": 1.947}, {"member": "InPh3", "PBE0-D3(BJ)": 2.144}, {"member": "PPh3", "PBE0-D3(BJ)": 1.829}, {"member": "AsPh3", "PBE0-D3(BJ)": 1.953}, {"member": "SbPh3", "PBE0-D3(BJ)": 2.147}, {"member": "BiPh3", "PBE0-D3(BJ)": 2.24}]}]}